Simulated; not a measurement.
{"formula": "Mg3Fe3(AsO4)4", "space_group": "P2_1/c", "property": "electric field gradients and quadrupole couplings", "method": {"name": "r²SCAN+U (U = 2.5 eV on Fe)", "program": "dft", "known_error": "In our tests on 74 crystals, none a known magnet or with a U, 83 quadrupole couplings lay typically 10% from the measured ones, but small ones can be far off, and in four salts with nearly degenerate d orbitals Fe's Mössbauer splittings were mostly 1.6 to 3 times too large."}, "notes": ["The gradients are for atoms at rest. Vzz is the tensor's principal value of largest size. A coupling is the size of eQVzz/h, for the isotope's tabulated quadrupole moment Q (Stone, IAEA, INDC(NDS)-0833, 2021). A site's number counts its element's sites in the structure's order.", "The gradients are those of the magnetic state, whose order, uneven filling of the orbitals or slight distortion can give a site a gradient or an asymmetry that the structure's symmetry forbids. Where it makes a site's atoms differ, the largest is given. An NQR line leaves out the hyperfine field of that order, which would split it.", "The remaining notes are on the crystal's structure and ground state.", "In our tests on oxides, the gap in r²SCAN with a U missed measured ones by 0.5 eV on average, and was about as often too wide as too narrow.", "r²SCAN+U can choose the wrong magnetic order, or give one to a crystal that really has none."], "caution": "Some of these results are doubtful; see the notes after them.", "structure": {"cell": {"a": 8.408, "b": 5.136, "c": 16.057, "beta": 110.95}, "sites": [["Mg", "2a", 0, 0, 0], ["Mg", "4e", 0.3179, 0.0562, 0.2895], ["Fe", "2d", 0.5, 0, 0.5], ["Fe", "4e", 0.1994, 0.5189, 0.3747], ["As", "4e", 0.0395, 0.0123, 0.6486], ["As", "4e", 0.4154, 0.508, 0.6049], ["O", "4e", 0.0127, 0.6901, 0.6251], ["O", "4e", 0.0859, 0.1829, 0.5734], ["O", "4e", 0.1519, 0.6049, 0.8424], ["O", "4e", 0.1908, 0.092, 0.7487], ["O", "4e", 0.2479, 0.5708, 0.5122], ["O", "4e", 0.3947, 0.5918, 0.6995], ["O", "4e", 0.427, 0.2154, 0.9048], ["O", "4e", 0.4927, 0.7121, 0.893]], "relaxed_in": "r²SCAN+U (U = 2.5 eV on Fe)", "starting_structure": "a calculated one from the Materials Project"}, "values": {"sites": {"Mg1": {"Vzz_1e21_V_per_m2": 1.95, "asymmetry": 0.88, "isotope": "25Mg", "quadrupole_coupling_size_MHz": 9.36, "highest_NQR_line_MHz": 2.53}, "Mg2": {"Vzz_1e21_V_per_m2": -2.29, "asymmetry": 0.53, "isotope": "25Mg", "quadrupole_coupling_size_MHz": 11.0, "highest_NQR_line_MHz": 3.15}, "Fe1": {"Vzz_1e21_V_per_m2": -6.66, "asymmetry": 0.21}, "Fe2": {"Vzz_1e21_V_per_m2": 19.4, "asymmetry": 0.36}, "As1": {"Vzz_1e21_V_per_m2": 8.32, "asymmetry": 0.7, "Vzz_axis": "at 86° to its shortest bond (to O)", "isotope": "75As", "quadrupole_coupling_size_MHz": 62.5, "highest_NQR_line_MHz": 33.7}, "As2": {"Vzz_1e21_V_per_m2": 9.64, "asymmetry": 0.7, "Vzz_axis": "towards a neighbouring O", "isotope": "75As", "quadrupole_coupling_size_MHz": 72.5, "highest_NQR_line_MHz": 39.1}, "O1": {"Vzz_1e21_V_per_m2": 13.5, "asymmetry": 0.16, "isotope": "17O", "quadrupole_coupling_size_MHz": 8.34, "highest_NQR_line_MHz": 2.49}, "O2": {"Vzz_1e21_V_per_m2": 13.8, "asymmetry": 0.27, "isotope": "17O", "quadrupole_coupling_size_MHz": 8.57, "highest_NQR_line_MHz": 2.54}, "O3": {"Vzz_1e21_V_per_m2": 10.9, "asymmetry": 0.53, "isotope": "17O", "quadrupole_coupling_size_MHz": 6.75, "highest_NQR_line_MHz": 1.93}, "O4": {"Vzz_1e21_V_per_m2": 12.5, "asymmetry": 0.28, "isotope": "17O", "quadrupole_coupling_size_MHz": 7.71, "highest_NQR_line_MHz": 2.28}, "O5": {"Vzz_1e21_V_per_m2": 13.9, "asymmetry": 0.13, "isotope": "17O", "quadrupole_coupling_size_MHz": 8.6, "highest_NQR_line_MHz": 2.57}, "O6": {"Vzz_1e21_V_per_m2": 14.0, "asymmetry": 0.2, "isotope": "17O", "quadrupole_coupling_size_MHz": 8.64, "highest_NQR_line_MHz": 2.57}, "O7": {"Vzz_1e21_V_per_m2": 10.2, "asymmetry": 0.32, "isotope": "17O", "quadrupole_coupling_size_MHz": 6.28, "highest_NQR_line_MHz": 1.85}, "O8": {"Vzz_1e21_V_per_m2": 12.4, "asymmetry": 0.27, "isotope": "17O", "quadrupole_coupling_size_MHz": 7.65, "highest_NQR_line_MHz": 2.26}}}, "ground_state": {"method": "r²SCAN+U", "program": "dft", "energy_above_hull_meV_per_atom": 51, "magnetic_order": "antiferromagnetic"}, "notes_on_the_results": {"notes": ["By Löwdin's projections, As1's p orbital along the axis of Vzz holds 0.67 electrons, and the two across it 0.67 each on average; As2's p orbital along the axis of Vzz holds 0.67 electrons, and the two across it 0.66 each on average. These counts move charge from anions to cations, so they compare only between sites with like neighbours, and to about 0.03 electron. In our tests an imbalance of under 0.2 electron followed the gradient poorly.", "Where the asymmetry is near 1, Vzz's sign and axis say little.", "The remaining notes are on the crystal's structure and ground state.", "The electrons with a U may settle in several states, and this is the lowest that a search found in this cell."]}, "run_times": {"this_property": ["r²SCAN+U single point with electric field gradients (104 atoms, 36 k-points, spin-polarised): 34 min on 16 vCPUs (AMD EPYC).", "r²SCAN+U single point (104 atoms, 36 k-points, spin-polarised): 16 min on 32 vCPUs (Intel Xeon).", "Together these used 18 vCPU-hours."]}}